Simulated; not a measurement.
{"material": "amorphous SiO₂/largely crystalline HfO₂ with an oxide layer of 50% Ba and 50% P", "family": "dipole layers between amorphous silica and largely crystalline hafnia", "design": {"dopant": "P", "codopant": "Ba", "share": 50}, "added_cations_1e14_per_cm2": {"Ba": 3.63, "P": 3.63}, "method": "Learned potentials made this structure. NEP89 quenched the two films, and PET-MAD relaxed them, and then, with every mass set to 25 u, melted the middle of the stack at 5000 K, held it at 3200 K for 4.5 ps, cooled it to 1400 K in 9 ps and then to 100 K, and relaxed it. r²SCAN at 500 eV (PAW, Γ point, dipole correction) then relaxed it for up to 12 steps, towards 0.12 eV/Å. Atoms tagged 0 stayed where the potentials put them, and those tagged 2 moved as one body. The undoped stacks' and crystalline oxides' values were calculated beforehand in the DFT code, with the same PAW files. A threshold shift is the vacuum step of a blank, which is the same stack with a layer of HfO₂, less this stack's. In trials with P alone, no chain of bonds joined the silica to the hafnia in 3 of 16 cells. The shift of such a cell is that of two separate faces with the oxide between them, and not of a bonded gate stack.", "check_against_measurements": "This method missed its check: for six elements, differences between mean shifts were 0.32 V off, where 0.25 was allowed and predicting no change gives 0.44. That supports a large change's direction, and not its size. The other quantities are unchecked. No measured shift was compared for Ba. No measured shift was compared for P.", "limits": "There is no silicon channel, gate metal or fixed charge, and the layer was put at the interface by hand. The potentials have no explicit long-range electrostatics. PET-MAD's energies favour large dipoles more than r²SCAN's do, so it probably exaggerates differences between layers. The slab's free faces can set its gap. The melt's height is fixed by an assumed volume for each oxide, which the added thickness mostly repeats.", "note": "This is one small glass. Its step scatters from glass to glass by 0.6 to 1.2 V, depending on the layer, so only the mean of many is a prediction. A state's shares are as the DFT code divides it among the atoms, and another division would give other shares.", "zero_of_the_shifts": "The blank only adds HfO₂ to HfO₂, which should shift nothing, yet its vacuum step lies 0.26 ± 0.05 V from that of the stack with no layer, for an unknown cause. So the zero of these shifts is unsure by about that much, and those from the blank were mostly more negative than the measured ones.", "threshold_shift_of_all_cells_V": {"mean": -0.84, "standard_error": 0.082, "cells": 128, "mean_from_the_stack_with_no_layer": -0.575}, "r2SCAN": {"vacuum_step_hafnia_less_silica_eV": 0.294, "slab_gap_eV": 3.759, "highest_filled_state_shares": {"Si": 0.0, "O": 0.95, "Hf": 0.04, "Ba": 0.0, "P": 0.0}, "lowest_empty_state_shares": {"Si": 0.25, "O": 0.72, "Hf": 0.0, "Ba": 0.02, "P": 0.01}, "threshold_shift_V": -1.838, "largest_force_left_eV_per_angstrom": 0.072, "dopants": {"Ba": {"effective_coordination_number": 6.18, "oxygen_bond_angstrom": 2.708, "share_of_its_oxygens_on_Si": 0.17, "share_of_its_oxygens_on_Hf": 0.67}, "P": {"effective_coordination_number": 3.87, "oxygen_bond_angstrom": 1.538, "share_of_its_oxygens_on_Si": 0.27, "share_of_its_oxygens_on_Hf": 0.4}}, "Si_O_Si_bridges": 44, "oxygens_on_one_Si": 8, "O_O_bonds": 0}, "structure_from_the_learned_potentials": {"cell_angstrom": [10.5, 10.5, 30.0], "elements": "Si O Si Si Si O O O O Si O O Si O O O O O Si O O Si O O Si Si O Si O Si O O O O Si O O Si O Si O O O Si Si O Si Si Si O Si O O O Si O O O O O O O O Si O O O O O Si O O Hf O Hf O O O O O O Hf O O O Hf Hf O Hf O O Hf Hf Hf O O Hf O Hf O O Hf Hf Hf O Hf O O O Hf O O Hf Hf Hf O O O O O O Hf O O Hf O O O O O O O O O O Hf O O Hf Hf O O O O Ba O O O Ba O P P Ba O O P P O O Ba O O O O O O", "tags": "0000100111000100000111001101100111011011100001101100001110011011110010002212121222122121222221112111211221222211221221211221112222211111121111111111111111111111111111", "positions_angstrom": [[8.664, 9.329, 6.316], [10.185, 8.838, 6.255], [7.684, 6.596, 6.169], [7.259, 2.282, 8.594], [4.96, 9.526, 14.093], [2.057, 10.131, 6.237], [5.978, 1.662, 7.801], [2.932, 5.373, 11.48], [4.061, 7.605, 11.893], [2.741, 2.357, 9.265], [9.453, 3.037, 5.322], [3.985, 9.291, 7.712], [4.941, 5.082, 6.342], [10.085, 10.074, 10.036], [10.035, 4.465, 7.571], [1.264, 8.725, 8.3], [8.048, 9.364, 7.836], [1.68, 3.224, 8.368], [7.469, 8.053, 8.635], [2.691, 1.513, 13.605], [3.604, 7.232, 9.467], [1.848, 2.214, 12.451], [6.226, 5.941, 5.826], [8.746, 0.332, 5.705], [5.249, 4.358, 9.27], [3.963, 6.393, 10.825], [8.416, 2.32, 7.479], [8.458, 10.223, 10.233], [4.119, 3.219, 9.468], [5.539, 1.998, 6.255], [4.389, 0.881, 5.985], [2.818, 6.014, 14.145], [0.195, 7.554, 10.348], [7.82, 1.108, 9.622], [3.386, 0.126, 7.026], [2.236, 2.056, 10.835], [0.511, 4.976, 10.007], [2.026, 5.938, 6.189], [8.926, 0.249, 13.983], [3.608, 9.13, 11.47], [6.739, 3.636, 9.328], [6.88, 1.986, 5.332], [7.811, 8.13, 5.567], [4.512, 8.522, 9.013], [0.859, 4.606, 8.485], [8.816, 5.866, 11.205], [10.348, 6.112, 11.012], [1.22, 8.806, 6.679], [2.041, 5.348, 12.855], [5.268, 5.436, 10.512], [9.922, 4.499, 5.942], [8.8, 5.603, 5.546], [1.813, 5.718, 7.79], [5.887, 7.891, 8.494], [3.668, 6.869, 15.33], [0.656, 6.086, 12.467], [4.093, 9.926, 12.778], [4.932, 5.23, 7.945], [3.539, 5.602, 5.723], [2.077, 9.314, 10.891], [0.275, 1.526, 12.589], [0.9, 5.006, 5.426], [4.606, 9.556, 10.251], [0.807, 8.94, 9.866], [7.819, 8.702, 10.097], [6.224, 3.89, 14.996], [4.967, 3.49, 6.031], [1.839, 7.519, 5.936], [0.252, 5.626, 16.746], [8.409, 1.913, 5.908], [7.998, 6.759, 7.783], [3.024, 1.074, 8.27], [6.155, 5.218, 23.152], [7.267, 3.469, 22.862], [4.668, 10.311, 20.41], [9.988, 10.466, 22.664], [8.35, 3.332, 19.23], [7.598, 1.72, 24.676], [8.37, 0.661, 19.657], [4.789, 1.716, 24.628], [9.987, 3.462, 22.66], [3.491, 10.466, 24.251], [4.055, 2.485, 16.2], [2.019, 10.465, 22.859], [7.269, 10.471, 22.862], [2.165, 8.997, 18.363], [0.904, 1.716, 23.141], [6.042, 5.215, 21.051], [0.905, 8.716, 23.144], [2.347, 8.717, 24.674], [2.346, 1.718, 24.667], [8.743, 3.466, 24.249], [0.905, 5.215, 23.142], [9.922, 3.707, 20.561], [0.743, 8.632, 21.066], [8.659, 5.381, 20.752], [6.156, 8.72, 23.15], [2.853, 0.101, 19.615], [10.056, 6.966, 20.513], [5.807, 3.641, 19.009], [4.739, 10.469, 22.668], [4.842, 6.979, 20.459], [4.556, 3.686, 20.583], [8.742, 10.468, 24.251], [7.6, 5.217, 24.678], [1.575, 1.676, 19.104], [10.041, 1.717, 24.62], [4.79, 5.217, 24.627], [2.018, 6.966, 22.86], [6.153, 1.719, 23.151], [6.173, 6.84, 19.0], [0.53, 3.474, 18.972], [3.492, 6.965, 24.252], [3.489, 3.466, 24.251], [9.896, 10.194, 20.509], [9.986, 6.965, 22.66], [4.789, 8.716, 24.624], [5.716, 1.7, 20.927], [2.346, 5.216, 24.673], [2.837, 7.257, 16.618], [4.837, 5.778, 15.9], [8.745, 6.966, 24.252], [7.599, 8.722, 24.678], [9.708, 8.01, 16.762], [5.796, 1.993, 15.568], [3.618, 5.405, 20.14], [4.738, 6.966, 22.667], [10.041, 5.214, 24.617], [4.738, 3.466, 22.669], [2.018, 3.468, 22.856], [10.041, 8.711, 24.62], [8.812, 8.519, 20.224], [7.065, 5.125, 17.002], [5.79, 8.76, 21.074], [3.148, 2.698, 19.705], [2.579, 1.175, 15.697], [0.69, 5.245, 21.043], [7.267, 6.97, 22.868], [6.868, 1.793, 19.077], [7.255, 5.174, 19.264], [7.039, 6.187, 14.671], [0.415, 1.696, 20.922], [1.63, 2.16, 17.138], [9.109, 6.303, 18.532], [2.649, 4.789, 17.79], [7.962, 0.033, 11.802], [7.082, 1.747, 17.0], [2.575, 10.035, 16.768], [9.553, 3.285, 16.816], [3.709, 8.323, 19.491], [7.52, 0.234, 13.242], [10.211, 6.817, 17.506], [7.604, 4.484, 12.674], [6.64, 9.533, 13.697], [4.531, 8.09, 14.654], [6.346, 5.314, 15.668], [10.018, 1.487, 13.965], [9.237, 2.755, 14.15], [1.706, 3.761, 12.961], [7.496, 8.831, 18.024], [0.795, 7.292, 18.622], [0.435, 1.112, 15.091], [0.523, 10.297, 18.823], [4.795, 0.218, 15.149], [5.7, 0.144, 18.794], [6.775, 1.508, 13.561]]}, "structure_after_r2SCAN": {"cell_angstrom": [10.5, 10.5, 30.0], "elements": "Si O Si Si Si O O O O Si O O Si O O O O O Si O O Si O O Si Si O Si O Si O O O O Si O O Si O Si O O O Si Si O Si Si Si O Si O O O Si O O O O O O O O Si O O O O O Si O O Hf O Hf O O O O O O Hf O O O Hf Hf O Hf O O Hf Hf Hf O O Hf O Hf O O Hf Hf Hf O Hf O O O Hf O O Hf Hf Hf O O O O O O Hf O O Hf O O O O O O O O O O Hf O O Hf Hf O O O O Ba O O O Ba O P P Ba O O P P O O Ba O O O O O O", "tags": "0000100111000100000111001101100111011011100001101100001110011011110010002212121222122121222221112111211221222211221221211221112222211111121111111111111111111111111111", "positions_angstrom": [[8.664, 9.329, 6.316], [10.185, 8.838, 6.255], [7.684, 6.596, 6.169], [7.259, 2.282, 8.594], [4.836, 9.468, 14.049], [2.057, 10.131, 6.237], [5.978, 1.662, 7.801], [2.799, 5.364, 11.358], [3.988, 7.576, 11.847], [2.727, 2.347, 9.246], [9.453, 3.037, 5.322], [3.985, 9.291, 7.712], [4.941, 5.082, 6.342], [10.051, 10.071, 10.015], [10.035, 4.465, 7.571], [1.264, 8.725, 8.3], [8.048, 9.364, 7.836], [1.68, 3.224, 8.368], [7.469, 8.053, 8.635], [2.5, 1.407, 13.442], [3.592, 7.226, 9.416], [1.681, 2.16, 12.322], [6.226, 5.941, 5.826], [8.746, 0.332, 5.705], [5.222, 4.345, 9.265], [3.879, 6.373, 10.78], [8.416, 2.32, 7.479], [8.429, 10.209, 10.212], [4.109, 3.198, 9.458], [5.539, 1.998, 6.255], [4.389, 0.881, 5.985], [2.666, 5.967, 13.982], [0.142, 7.535, 10.276], [7.824, 1.111, 9.599], [3.386, 0.126, 7.026], [2.162, 2.006, 10.746], [0.453, 4.956, 9.981], [2.026, 5.938, 6.189], [8.728, 0.299, 13.858], [3.541, 9.106, 11.442], [6.72, 3.637, 9.316], [6.88, 1.986, 5.332], [7.811, 8.13, 5.567], [4.512, 8.522, 9.013], [0.859, 4.606, 8.485], [8.683, 5.89, 10.995], [10.226, 6.107, 10.923], [1.22, 8.806, 6.679], [1.884, 5.298, 12.725], [5.198, 5.412, 10.511], [9.922, 4.499, 5.942], [8.8, 5.603, 5.546], [1.813, 5.718, 7.79], [5.887, 7.891, 8.494], [3.465, 6.83, 15.183], [0.494, 6.041, 12.38], [3.992, 9.907, 12.737], [4.932, 5.23, 7.945], [3.539, 5.602, 5.723], [2.02, 9.296, 10.863], [0.089, 1.512, 12.367], [0.9, 5.006, 5.426], [4.572, 9.544, 10.251], [0.759, 8.929, 9.851], [7.826, 8.672, 10.085], [5.902, 3.882, 14.642], [4.967, 3.49, 6.031], [1.839, 7.519, 5.936], [-0.103, 5.628, 16.37], [8.409, 1.913, 5.908], [7.998, 6.759, 7.783], [3.024, 1.074, 8.27], [5.774, 5.193, 22.799], [6.885, 3.444, 22.508], [4.304, 10.282, 20.08], [9.606, 10.441, 22.311], [7.974, 3.292, 18.933], [7.216, 1.694, 24.322], [7.987, 0.61, 19.314], [4.407, 1.691, 24.274], [9.606, 3.436, 22.306], [3.109, 10.441, 23.897], [3.776, 2.482, 15.959], [1.637, 10.44, 22.505], [6.887, 10.446, 22.509], [1.782, 8.973, 18.104], [0.522, 1.69, 22.788], [5.681, 5.194, 20.694], [0.524, 8.691, 22.79], [1.965, 8.692, 24.32], [1.964, 1.693, 24.313], [8.361, 3.441, 23.895], [0.523, 5.19, 22.788], [9.54, 3.69, 20.235], [0.378, 8.603, 20.69], [8.285, 5.367, 20.41], [5.774, 8.695, 22.797], [2.469, 0.071, 19.328], [9.687, 6.933, 20.158], [5.432, 3.611, 18.655], [4.358, 10.444, 22.314], [4.491, 6.954, 20.108], [4.196, 3.669, 20.242], [8.361, 10.443, 23.897], [7.218, 5.192, 24.324], [1.203, 1.648, 18.839], [9.659, 1.692, 24.267], [4.408, 5.192, 24.273], [1.636, 6.941, 22.506], [5.771, 1.694, 22.798], [5.793, 6.783, 18.612], [0.154, 3.456, 18.652], [3.11, 6.94, 23.898], [3.107, 3.441, 23.897], [9.506, 10.157, 20.173], [9.604, 6.94, 22.307], [4.407, 8.69, 24.27], [5.356, 1.675, 20.588], [1.964, 5.191, 24.319], [2.57, 7.227, 16.411], [4.608, 5.73, 15.738], [8.363, 6.941, 23.898], [7.217, 8.697, 24.324], [9.309, 7.981, 16.404], [5.511, 1.995, 15.317], [3.262, 5.383, 19.798], [4.356, 6.941, 22.314], [9.659, 5.189, 24.263], [4.356, 3.441, 22.315], [1.636, 3.443, 22.502], [9.659, 8.686, 24.266], [8.44, 8.482, 19.868], [6.84, 4.987, 16.679], [5.45, 8.733, 20.705], [2.778, 2.666, 19.411], [2.302, 1.164, 15.528], [0.316, 5.228, 20.682], [6.886, 6.944, 22.514], [6.497, 1.765, 18.768], [6.891, 5.133, 18.924], [6.749, 6.171, 14.414], [0.02, 1.676, 20.59], [1.335, 2.168, 16.896], [8.751, 6.255, 18.173], [2.261, 4.744, 17.505], [7.796, -0.028, 11.715], [6.81, 1.763, 16.703], [2.244, 9.987, 16.498], [9.219, 3.276, 16.543], [3.348, 8.315, 19.194], [7.324, 0.203, 13.137], [9.831, 6.797, 17.146], [7.352, 4.545, 12.454], [6.517, 9.476, 13.641], [4.389, 8.028, 14.551], [6.077, 5.257, 15.393], [9.789, 1.553, 13.723], [8.98, 2.81, 13.786], [1.566, 3.709, 12.821], [7.095, 8.815, 17.71], [0.41, 7.28, 18.258], [0.191, 1.263, 14.873], [0.142, 10.29, 18.49], [4.669, 0.134, 15.11], [5.302, 0.146, 18.441], [6.51, 1.451, 13.355]]}, "run_times": ["melt and quench of 2 cells with the learned potential PET-MAD, 64 runs (166 atoms): 2,567 to 7,205 s each on 4 vCPUs (AMD EPYC, Intel Xeon).", "r²SCAN relaxation, 128 runs (166 atoms): 124 to 1,775 s each on 16 vCPUs (AMD EPYC, Intel Xeon).", "HSE06 single point, 4 runs (166 atoms): 391 to 830 s each on 16 vCPUs (AMD EPYC)."]}